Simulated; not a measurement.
{"formula": "BaCu3O4", "space_group": "Cmmm", "property": "refractive index and optical absorption", "method": {"name": "r²SCAN by independent particles, moved to HSE06's gap, without excitons, local fields, phonons or spin–orbit coupling", "program": "dft", "known_error": "We have no test on magnets, and in our tests on 54 other crystals with direct gaps over 1.2 eV, it missed the refractive index measured below the gap by 3% on average."}, "notes": ["The onsets share the error of HSE06's gap. In our tests on nine magnetic oxides of copper, HSE06's gap was always wider than the measured one, by 1.4 eV on average.", "The remaining notes are on the crystal's structure and ground state.", "r²SCAN can choose the wrong magnetic order, or give one to a crystal that really has none."], "caution": "Some of these results are doubtful; see the notes after them.", "values": {"refractive_index_at_long_wavelengths": 2.22, "electronic_permittivity": 4.93, "refractive_index_at_589_nm": 2.39, "refractive_index_at_589_nm_by_polarisation": {"along a": 2.69, "along b": 2.57, "along c": 1.82}, "birefringence_at_long_wavelengths": 0.65, "birefringence_at_589_nm": 0.874, "abbe_number": 8.1, "onset_of_direct_absorption_at_1_per_μm_eV": 3.29, "onset_above_band_gap_eV": 0.6, "onset_of_direct_absorption_at_10_per_μm_eV": 3.29, "direct_absorption_at_589_nm_per_μm": 0, "efficiency_of_an_ideal_solar_cell_0.5_μm_thick_by_direct_absorption_percent": 1.8}, "structure": {"cell": {"a": 5.508, "b": 10.973, "c": 3.955}, "sites": [["Ba", "2a", 0, 0, 0], ["Cu", "2c", 0.5, 0, 0.5], ["Cu", "4j", 0, 0.2472, 0.5], ["O", "8q", 0.2425, 0.3721, 0.5]], "relaxed_in": "r²SCAN", "starting_structure": "a calculated one from the Materials Project"}, "ground_state": {"method": "r²SCAN", "program": "dft", "energy_above_hull_meV_per_atom": 11, "magnetic_order": "antiferromagnetic"}, "notes_on_the_results": {"notes": ["Every transition is moved up by 2.23 eV, which makes the least direct gap 3.29 eV, as in HSE06. The band gap in HSE06 is 2.69 eV, and without phonons nothing is absorbed between the two.", "The transition across r²SCAN's least direct gap is weak: its Kane energy 2|p|²/m is 0.98 eV, as a mean over polarisations (2.9 along a, 0.00 along b and 0.00 along c). The first transition at that point whose mean Kane energy is 1 eV or more lies 0.89 eV higher. But absorption is strong just above that gap, so the transition across the least direct gap doesn't describe the edge.", "Some polarisation reaches 1 per μm at 3.29 eV, and at 3.77 eV all of them do, a spread of 0.49 eV. By axis, it is first reached at 3.29 eV along a, 3.35 eV along b and 3.77 eV along c.", "Up to 10 eV, the mean ε₂, smoothed, has peaks of 5.8 at 3.4 eV, 9.5 at 3.9 eV and 3.5 at 7.6 eV.", "Sunlight (AM1.5G) offers 4.1 mA/cm² above the band gap of 2.69 eV, of which a film 500 nm thick on a mirror, with no reflection at its front, absorbs 0.9. With only the radiative loss of a perfect absorber with that gap, a film's efficiency would be 1.8%. That counts only direct absorption. With so indirect a gap a real film also absorbs with a phonon's help, as silicon does, and could be far more efficient. That is as uncertain as the absorption near the edge.", "The shift exceeds the gap that it corrects, so the strength of the absorption near the edge is uncertain. Where that absorption is strong, the index is uncertain too, even at long wavelengths. In a magnet one shift for all transitions is crude, and those within an ion's own shell, which colour many such crystals, are missing.", "The remaining notes are on the crystal's structure and ground state.", "Learned potentials relaxed some other structures of this formula and put them higher, and DFT didn't calculate them, so one may still be lower.", "Without a U, the gap in r²SCAN of a compound with moments on an open d shell can be several times too narrow."]}, "run_times": {"this_property": ["HSE06 single point with band energies (16 atoms, 45 k-points, bands at 9 k-points, spin-polarised): 6.8 min on 16 vCPUs (AMD EPYC).", "r²SCAN single point with independent-particle optics, 2 runs (16 atoms, 180 k-points, spin-polarised): 25 s (1 k-point for the optics, 32 empty bands) and 7.0 min (61 empty bands) on 16 vCPUs.", "Together these used 3.8 vCPU-hours."]}}